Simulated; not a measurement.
{"formula": "TiFeCoGa", "space_group": "F-43m", "property": "surface energy and work function", "of": {"face": "(1 1 1)", "terminations": ["Ti, with Co at 0.83 Å beneath it as cut", "Fe, with Ga at 0.83 Å beneath it as cut"]}, "method": {"name": "r²SCAN on a slab", "program": "dft", "known_error": "In our r²SCAN tests, work functions were 0.2 eV too low on average and up to 0.7 (37 faces of 16 crystals), and five elements' mean surface energies within 21% of measurement; compounds' are untested."}, "notes": ["The slab has no spin, so any moment that Fe or Co would take up at the face is left out.", "The surface stress is rough: in our test on one face of a metal, it went from 0.8 to 1.9 N/m with the mesh and the thickness.", "The cut breaks 20.9 Fe–Co (2.88 Å), 20.9 Ti–Fe (2.49 Å), 20.9 Ti–Ga (2.88 Å), 7.0 Co–Ga (2.49 Å), 7.0 Fe–Ga (2.49 Å) and 7.0 Ti–Co (2.49 Å) bonds per nm², for the two new faces together.", "The slab's two sides differ, so its energy and stress are their means, and any pair of numbers is in the order of the terminations.", "The slab is bare and stoichiometric. A learned potential (PET-OMat) chose its cut and starting positions, from which r²SCAN relaxed it, with its middle held. A reconstruction may have been missed, and no other thickness was tried.", "The remaining notes are on the crystal's structure and ground state.", "r²SCAN puts the magnetic metals Cr, Fe and Co too low in energy beside many of their compounds, so one that has been made can seem unstable, most of all where that element is among its competing phases.", "In an intermetallic compound, boride, carbide or silicide of a transition metal, the gap in r²SCAN can be too wide as well as too narrow."], "values": {"mean_surface_energy_J_per_m2": 3.13, "work_function_eV": [3.36, 4.1], "mean_tensile_surface_stress_averaged_over_directions_N_per_m": 1.8, "outer_atoms_move_out_from_slab_middle_A": [{"Ti": -0.13}, {"Fe": -0.23}]}, "structure": {"cell": {"a": 5.758}, "sites": [["Ti", "4a", 0, 0, 0], ["Fe", "4c", 0.25, 0.25, 0.25], ["Co", "4d", 0.75, 0.75, 0.75], ["Ga", "4b", 0.5, 0.5, 0.5]], "relaxed_in": "r²SCAN", "starting_structure": "a calculated one from the Materials Project", "slab": {"atoms": 20, "thickness_A": 16.6, "surface_cell": {"a": 4.07, "b": 4.07, "gamma": 120.0}}}, "ground_state": {"method": "r²SCAN", "program": "dft", "energy_above_hull_meV_per_atom": 43, "magnetic_order": "none"}, "run_times": {"this_property": ["The learned potential PET-OMat, first guess at the structure, which DFT may not use (4 atoms): 8 s on 4 vCPUs (Intel Xeon).", "The learned potential PET-OMat, screening and relaxations of candidate slabs, 4 runs (at most 112 atoms): from 15 s (1 face) to 1.7 min (7 faces) on 16 vCPUs, summing to 2.8 min.", "r²SCAN relaxation in a fixed cell, 3 runs (cell with vacuum): from 25 s (20 atoms, 81 k-points, 7 steps) to 30 s (20 atoms, 81 k-points, 6 steps) on 16 vCPUs (AMD EPYC), summing to 81 s.", "r²SCAN single point, 3 runs (cell with vacuum): from 16 s (20 atoms, 196 k-points) to 45 s (28 atoms, 140 k-points) on 16 vCPUs (AMD EPYC), summing to 92 s.", "r²SCAN single point, 3 runs (4 atoms): from 58 s (4,508 k-points) to 2.6 min (4,480 k-points) on 4 vCPUs, summing to 4.8 min.", "Together these used 1.9 vCPU-hours.", "These runs were for 3 cuts of its faces together."]}}